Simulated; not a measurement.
{"formula": "V2O5", "space_group": "Pmmn", "property": "infrared spectrum", "method": {"name": "r²SCAN+rVV10, from the harmonic vibrations at Γ and the Born charges, with the response to a field in r²SCAN", "program": "dft", "known_error": "In our tests of r²SCAN on 200 measured infrared and Raman lines of 41 crystals, half of the frequencies were within 1.6% and nine in ten within 7%, soft ones worst, but no intensity was compared with a measurement."}, "notes": ["By symmetry, the optical modes are 7Ag + 3B1g + 4B2g + 7B3g, seen in Raman spectra alone; 6B1u + 6B2u + 3B3u, seen in infrared spectra alone; and 3Au, seen in neither.", "The lines are at their harmonic, transverse frequencies. Stability away from Γ wasn't calculated. Only some are described one by one, mostly the strongest. Intensities are areas, averaged over directions and for a mole of the formula as it's written. A relative one has the largest as 100, and is null where symmetry forbids the line. Brackets give the direction of the field that is absorbed. Only the main shares of the kinetic energy are given. A line with no motion named may still stretch bonds.", "The remaining notes are on the crystal's structure and ground state.", "A real form can lie above another if it is made at high pressure or temperature. DFT can also misrank two forms, as r²SCAN puts rutile above anatase, and hcp Co above bcc.", "In our tests on thirteen oxides of pentavalent V, the gap in r²SCAN was from 13% narrower than the measured one to 30% wider, and more often wider."], "caution": "The crystal's structure or ground state is in some doubt; see the notes after the results.", "values": {"infrared_active_lines": 15, "strongest_line_cm-1": 500, "its_intensity_km_per_mol": 4128, "total_intensity_km_per_mol": 12110, "highest_polar_longitudinal_frequency_cm-1": 1104, "lines": [{"frequency_cm-1": 64, "symmetry": "Au", "relative_intensity": null, "raman_active": false, "kinetic_energy": "V 62%, O 38%"}, {"frequency_cm-1": 214, "symmetry": "B3u (∥ a)", "relative_intensity": 6, "raman_active": false, "kinetic_energy": "O 98%"}, {"frequency_cm-1": 295, "symmetry": "B3u (∥ a)", "relative_intensity": 15, "raman_active": false, "kinetic_energy": "O 72%, V 28%"}, {"frequency_cm-1": 337, "symmetry": "B2u (∥ b)", "relative_intensity": 60, "raman_active": false, "kinetic_energy": "O 64%, V 36%"}, {"frequency_cm-1": 432, "symmetry": "B2u (∥ b)", "relative_intensity": 28, "raman_active": false, "kinetic_energy": "O 83%, V 17%"}, {"frequency_cm-1": 481, "symmetry": "B1u (∥ c)", "relative_intensity": 4, "raman_active": false, "kinetic_energy": "O 69%, V 31%"}, {"frequency_cm-1": 500, "symmetry": "B3u (∥ a)", "relative_intensity": 100, "raman_active": false, "kinetic_energy": "O 86%", "motion": "stretches V–O"}, {"frequency_cm-1": 796, "symmetry": "B2u (∥ b)", "relative_intensity": 49, "raman_active": false, "kinetic_energy": "O 95%", "motion": "stretches V–O"}, {"frequency_cm-1": 1019, "symmetry": "B1u (∥ c)", "relative_intensity": 28, "raman_active": false, "kinetic_energy": "O 77%, V 23%", "motion": "stretches V–O"}, {"frequency_cm-1": 1036, "symmetry": "Ag", "relative_intensity": null, "raman_active": true, "kinetic_energy": "O 76%, V 24%", "motion": "stretches V–O"}], "all_absorbing_lines_cm-1": [84, 162, 214, 283, 295, 308, 337, 366, 432, 481, 500, 636, 796, 1016, 1019], "their_relative_intensities": [1, 0, 6, 0, 15, 0, 60, 0, 28, 4, 100, 0, 49, 0, 28]}, "structure": {"origin_choice": 2, "cell": {"a": 3.535, "b": 11.563, "c": 4.222}, "sites": [["V", "4e", 0.25, 0.1018, 0.1119], ["O", "2a", 0.25, 0.25, 1.0065], ["O", "4e", 0.25, 0.1032, 0.4853], ["O", "4e", 0.25, 0.5687, 0.9962]], "relaxed_in": "r²SCAN+rVV10", "starting_structure": "a measured one from the Crystallography Open Database"}, "measured": ["The measured highest Raman-active phonon that isn't an LO mode is 994 cm⁻¹, by Raman spectroscopy, on a powder (Ruan et al., Nature Communications, 2022).", "A measured frequency includes anharmonicity, which a harmonic one leaves out, and a mode that the measurement doesn't see can lie higher."], "ground_state": {"method": "r²SCAN+rVV10", "program": "dft", "energy_above_hull_meV_per_atom": 13, "magnetic_order": "none"}, "notes_on_the_results": {"notes": ["The Born charges, as means over directions and each element's atoms, are 5.59 for V and −2.23 for O.", "The remaining notes are on the crystal's structure and ground state.", "The crystal lies 13 meV per atom above another structure of this formula, one from our own calculations in space group P4/n."]}, "run_times": {"this_property": ["r²SCAN+rVV10 finite-difference Γ-point phonons with their ground state (14 atoms, 100 k-points): 3.3 min on 16 vCPUs (AMD EPYC).", "r²SCAN DFPT permittivity and Born charges with their ground state (14 atoms, 100 k-points, 400-point k-mesh for the field's response in a reduced basis): 73 s on 16 vCPUs (AMD EPYC).", "Together these used 73 vCPU-minutes."]}}